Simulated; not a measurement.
{"formula": "La3Zn4In7", "space_group": "C2/m", "property": "Bader charges", "method": {"name": "r²SCAN, with Bader's analysis of the density", "program": "our DFT code", "known_error": "In our tests on over 100 crystals, our DFT code's and VASP's mean charges of an element differed by 0.01 e in the median, and by about 0.3 e at most, in perchlorates, where our DFT code's match a calculation with all the electrons."}, "notes": ["Sites are numbered by element in the order of the structure's list, and are given only where an element's atoms differ by 0.05 e or more.", "A Bader charge is not an oxidation state: in a salt it's usually smaller, and in an alloy it also counts how the atoms share the space.", "Our own script averages the atoms' charges, and gives any maximum of the density on a bond between two like atoms of a non-metal or metalloid to those atoms.", "Electrons between the atoms, as in an electride, count as an atom's unless the density has a maximum there."], "structure": {"cell": {"a": 17.277, "b": 4.597, "c": 10.566, "beta": 127.11}, "sites": [["La", "2a", 0, 0, 0], ["La", "4i", 0.3159, 0, 0.3292], ["Zn", "4i", 0.1392, 0, 0.4143], ["Zn", "4i", 0.3404, 0, 0.9525], ["In", "2c", 0, 0, 0.5], ["In", "4i", 0.1625, 0, 0.9016], ["In", "4i", 0.3338, 0, 0.697], ["In", "4i", 0.4896, 0, 0.2724]], "relaxed_in": "r²SCAN", "starting_structure": "a calculated one from the Alexandria database"}, "values": {"mean_charges_e": {"La": 1.38, "Zn": -0.4, "In": -0.36}, "charges_of_unlike_sites_e": {"Zn1": -0.37, "Zn2": -0.43, "In1": -0.28, "In2": -0.34, "In3": -0.48, "In4": -0.31}, "mean_basin_volumes_Å3": {"La": 24.5, "Zn": 19.9, "In": 25.9}}, "ground_state": {"method": "r²SCAN", "program": "our DFT code", "energy_above_hull_meV_per_atom": 43, "magnetic_order": "none"}, "run_times": {"this_property": ["Our DFT code, r²SCAN single point with Bader charges (14 atoms, 288 k-points): 23 s on 16 vCPUs (AMD EPYC)."]}}